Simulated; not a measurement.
{"formula": "Ce2N2S", "space_group": "P-3m1", "property": "Bader charges", "method": {"name": "r²SCAN, with Bader's analysis of the density", "program": "our DFT code", "known_error": "In our tests on over 100 crystals, our DFT code's and VASP's mean charges of an element differed by 0.01 e in the median, and by about 0.3 e at most, in perchlorates, where our DFT code's match a calculation with all the electrons."}, "notes": ["A Bader charge is not an oxidation state: in a salt it's usually smaller, and in an alloy it also counts how the atoms share the space.", "Our own script averages the atoms' charges, and gives any maximum of the density on a bond between two like atoms of a non-metal or metalloid to those atoms."], "values": {"mean_charges_e": {"Ce": 2.04, "N": -1.45, "S": -1.19}, "mean_basin_volumes_Å3": {"Ce": 17.2, "N": 14.3, "S": 25.8}}, "structure": {"cell": {"a": 3.901, "c": 6.748}, "sites": [["Ce", "2d", "1/3", "2/3", 0.2884], ["N", "2d", "1/3", "2/3", 0.6283], ["S", "1a", 0, 0, 0]], "relaxed_in": "r²SCAN", "starting_structure": "a calculated one, made by putting other elements into a structure from the Materials Project or the Crystallography Open Database and relaxing it with the learned potential PET-OMat"}, "ground_state": {"method": "r²SCAN", "program": "our DFT code", "energy_above_hull_meV_per_atom": 0, "magnetic_order": "none"}, "notes_on_the_results": {"notes": ["The remaining notes are on the crystal's structure and ground state.", "At its size, the gap in r²SCAN is typically 20 to 40% too narrow, by our tests, and can be under half the real one."]}, "run_times": {"this_property": ["Our DFT code, r²SCAN single point with Bader charges (5 atoms, 450 k-points): 10 s on 4 vCPUs (AMD EPYC)."]}}